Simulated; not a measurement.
{"formula": "Sr3YPd8", "space_group": "R3m", "property": "electric field gradients and quadrupole couplings", "method": {"name": "r²SCAN", "program": "our DFT code", "known_error": "In our tests on 74 crystals, 83 quadrupole couplings of various elements lay typically 10% from the measured ones, and within 25% four times in five, though small ones can be far off."}, "notes": ["The gradients are for atoms at rest. Vzz is the tensor's principal value of largest size. A coupling is the size of eQVzz/h, for the isotope's tabulated quadrupole moment Q (Stone, IAEA, INDC(NDS)-0833, 2021). A site's number counts its element's sites in the structure's order."], "caution": "Some of these results are doubtful; see the notes after them.", "structure": {"cell": {"a": 5.519, "c": 27.065}, "sites": [["Sr", "3a", 0, 0, 0], ["Sr", "3a", 0, 0, 0.1243], ["Sr", "3a", 0, 0, 0.4977], ["Y", "3a", 0, 0, 0.6234], ["Pd", "3a", 0, 0, 0.3109], ["Pd", "3a", 0, 0, 0.8115], ["Pd", "9b", 0.1653, 0.8347, 0.897], ["Pd", "9b", 0.1686, 0.8314, 0.3922]], "relaxed_in": "r²SCAN", "starting_structure": "a calculated one from the Alexandria database"}, "values": {"sites": {"Sr1": {"Vzz_1e21_V_per_m2": 1.44, "asymmetry": 0.0, "isotope": "87Sr", "quadrupole_coupling_size_MHz": 10.6, "highest_NQR_line_MHz": 1.77}, "Sr2": {"Vzz_1e21_V_per_m2": -0.09, "asymmetry": 0.0, "isotope": "87Sr", "quadrupole_coupling_size_MHz": 0.643, "highest_NQR_line_MHz": 0.107}, "Sr3": {"Vzz_1e21_V_per_m2": -1.4, "asymmetry": 0.0, "isotope": "87Sr", "quadrupole_coupling_size_MHz": 10.3, "highest_NQR_line_MHz": 1.72}, "Y": {"Vzz_1e21_V_per_m2": -0.19, "asymmetry": 0.0}, "Pd1": {"Vzz_1e21_V_per_m2": -10.4, "asymmetry": 0.0, "Vzz_axis": "along c", "isotope": "105Pd", "quadrupole_coupling_size_MHz": 167, "highest_NQR_line_MHz": 50.0}, "Pd2": {"Vzz_1e21_V_per_m2": -13.1, "asymmetry": 0.0, "Vzz_axis": "along c", "isotope": "105Pd", "quadrupole_coupling_size_MHz": 209, "highest_NQR_line_MHz": 62.7}, "Pd3": {"Vzz_1e21_V_per_m2": -11.8, "asymmetry": 0.12, "Vzz_axis": "at 34° to its shortest bond (to Pd)", "isotope": "105Pd", "quadrupole_coupling_size_MHz": 188, "highest_NQR_line_MHz": 56.4}, "Pd4": {"Vzz_1e21_V_per_m2": -11.6, "asymmetry": 0.08, "Vzz_axis": "at 35° to its shortest bond (to Pd)", "isotope": "105Pd", "quadrupole_coupling_size_MHz": 186, "highest_NQR_line_MHz": 55.6}}}, "ground_state": {"method": "r²SCAN", "program": "our DFT code", "energy_above_hull_meV_per_atom": 52, "magnetic_order": "none"}, "notes_on_the_results": {"notes": ["By Löwdin's projections, Pd2's d orbitals hold 9.40 electrons, and dxy + dx²−y² − (dxz + dyz)/2 − dz² is +0.06, with z along the axis of Vzz; Pd3's d orbitals hold 9.37 electrons, and dxy + dx²−y² − (dxz + dyz)/2 − dz² is +0.04, with z along the axis of Vzz; Pd4's d orbitals hold 9.38 electrons, and dxy + dx²−y² − (dxz + dyz)/2 − dz² is +0.06, with z along the axis of Vzz. These counts move charge from anions to cations, so they compare only between sites with like neighbours, and to about 0.03 electron. A positive imbalance makes Vzz more positive, but uneven p orbitals, which aren't counted, often outweigh it.", "The gradient at Pd1, Pd2, Pd3 and Pd4 is what is left of large parts that cancel. In our repeats of gradients over 0.3 × 10²¹ V/m² that passed our other checks, our DFT code's and VASP's sizes differed by over a quarter at 3 of 36 sites of Pd and 12 of 55 of Pt.", "At Sr1, Sr2, Sr3 and Y, a coarser mesh of k-points may change the gradient by up to a quarter, or by 0.04 × 10²¹ V/m² where it is small."]}, "run_times": {"this_property": ["Our DFT code, r²SCAN single point with electric field gradients (12 atoms, 864 k-points): 24 s on 16 vCPUs (AMD EPYC).", "Our DFT code, r²SCAN single point with electric field gradients (12 atoms, 392 k-points): 35 s on 4 vCPUs (AMD EPYC).", "Our DFT code, r²SCAN single point (12 atoms, 392 k-points): 48 s on 4 vCPUs (AMD EPYC).", "Together these used 12 vCPU-minutes."]}}